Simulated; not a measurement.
{"formula": "GaSe", "space_group": "C2/m", "property": "point defect", "of": {"defect": "As on Se's site", "site": ["Se", "4i", 0.3438, 0, 0.3202]}, "method": {"name": "HSE06 supercell at one k-point, with the atoms held where r²SCAN+rVV10 left them after a search in PBEsol, and corrected for its size", "program": "VASP 6.6.1, with our DFT code for the band gap and the permittivities, and pydefect 0.10.1 for the correction"}, "notes": ["Only the nearest neighbours are listed, so longer bonds may be left out.", "The remaining notes are on the crystal's structure and ground state.", "The gap in r²SCAN+rVV10 is typically 20 to 30% too narrow, by our tests."], "caution": "Some of these results are doubtful; see the notes after them.", "structure": {"cell": {"a": 16.601, "b": 3.757, "c": 9.818, "beta": 104.74}, "sites": [["Ga", "4i", 0.0665, 0, 0.0876], ["Ga", "4i", 0.2539, 0, 0.699], ["Ga", "4i", 0.3623, 0, 0.5754], ["Se", "4i", 0.0441, 0, 0.3296], ["Se", "4i", 0.3438, 0, 0.3202], ["Se", "4i", 0.3423, 0, 0.9418]], "relaxed_in": "r²SCAN+rVV10", "starting_structure": "a calculated one from the Alexandria database"}, "values": {"host_band_gap_eV": 2.15, "stable_charges": [0, -1], "further_charges_may_be_stable": true, "transition_levels": [{"charges": "0/-1", "above_valence_band_eV": null, "below_conduction_band_eV": null}]}, "ground_state": {"method": "r²SCAN+rVV10", "program": "our DFT code", "energy_above_hull_meV_per_atom": 17, "magnetic_order": "none"}, "notes_on_the_results": {"notes": ["Charges from +1 to −1 were calculated, in a supercell of 48 atoms whose images lie 10.0 Å apart. There, at one mean-value k-point, away from Γ, VASP relaxed eleven defect structures with PBEsol, and then, with r²SCAN+rVV10, the best at each charge that the defect held. A relaxation stops, often at its first step in the second functional, once it is predicted to gain under 4 meV more in the first or 8 meV in the second, and that gain is counted. One that runs out of steps may have up to 50 meV left. The size correction (after Kumagai and Oba) uses a static permittivity of 6.2 to 11.2 by axis. Of three sites it is on the one that is lowest at a charge of −1, by 0.13 and 0.13 eV in PBEsol. Its other charges were started only there, and on another site its levels may differ.", "VASP then ran HSE06 on three of the defect's structures and on the perfect cell, with the atoms held. Those are the states that were stable in r²SCAN or might become so, and the hybrid hasn't tested any other charge. The valence-band top is the perfect cell's highest level, moved by r²SCAN's step from its k-point to the true top, and the gap of 2.2 eV is HSE06's by our DFT code.", "A carrier that is widely spread in r²SCAN isn't shown to be localised in the hybrid. In so small a cell its exchange with itself and the size correction then make its level too deep, so that isn't settled. In our tests such acceptors came out 0.15 to 0.35 eV deeper than measured.", "A charge of +1 isn't counted, since its last carriers may belong to the host, and stay near the defect only in so small a cell. But it may be a real state of the defect.", "As the Fermi level rises through the gap, the defect's charge seems to go from +1 to 0, then −1. (+1/0) isn't settled, and came out 0.03 eV above the valence-band top and 2.13 eV below the conduction-band bottom. (0/−1) isn't settled, and came out 0.47 eV above the valence-band top and 1.68 eV below the conduction-band bottom.", "Counting from the valence-band top, the study from r²SCAN+rVV10's energies, in the same gap, has (0/−1) at 0.24 eV.", "At a charge of −1, it has 3 Ga at 2.42 Å, where Se had 3 Ga at 2.45 Å. At a charge of 0, with one unpaired electron and 37% of the atoms' spin on one As, it has 3 Ga at 2.41 Å, where Se had 3 Ga at 2.45 Å. At a charge of +1, it has 3 Ga at 2.40 Å, where Se had 3 Ga at 2.45 Å.", "The remaining notes are on the crystal's structure and ground state.", "The crystal lies 17 meV per atom above another structure of this formula, a measured one (COD 2105478) in space group P-6m2."], "on_the_method": {"known_error": "Only two deep acceptors' levels were checked, which were 0.06 and 0.13 eV deeper than measured."}}, "run_times": {"this_property": ["Our DFT code, r²SCAN single point, 2 runs (12 atoms): 20 s (36 k-points) and 36 s (144 k-points) on 4 vCPUs (AMD EPYC).", "Our DFT code, r²SCAN single point with band energies (12 atoms, 36 k-points, bands at 61 k-points): 8 s on 16 vCPUs (AMD EPYC).", "Our DFT code, r²SCAN single point with band energies (12 atoms, 36 k-points, bands at 5 k-points): 16 s on 4 vCPUs (AMD EPYC).", "Our DFT code, HSE06 single point with band energies (12 atoms, 36 k-points, bands at 3 k-points): 1.9 min on 16 vCPUs (Intel Xeon).", "Our DFT code, r²SCAN single point with band energies (12 atoms, 60 k-points, bands at 4 k-points): 12 s on 4 vCPUs (Intel Xeon).", "Our DFT code, r²SCAN DFPT Γ-point phonons, permittivity and Born charges with their ground state (12 atoms, 60 k-points, further k-points of its own for the field's response): 95 s on 16 vCPUs (Intel Xeon).", "pydefect, finite-size charge corrections, 12 runs: 2 to 3 s each on 4 vCPUs (Intel Xeon), summing to 26 s.", "Its runs, timed or not, include those on the perfect crystal, and the semilocal search for the defect's structures."]}}